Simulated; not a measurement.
{"formula": "ZrRh3Si2", "space_group": "C2/m", "property": "optical response and colour of a metal", "method": {"name": "r²SCAN", "program": "dft", "known_error": "In our tests on 21 metals, its reflectance near 633 nm missed the measured one by 4 percentage points in the median, but by 19 to 28 in copper, TiN and AuAl₂, and in an earlier test by 38 in VN."}, "notes": ["The spectrum is that of independent particles, without local fields or spin–orbit coupling. The free electrons' damping isn't calculated, but taken as 0.1 eV. The transitions between bands are smeared by 0.1 eV, and their lifetimes, which would smooth peaks and dips, are left out.", "A reflectance is a flat surface's at normal incidence, and the colour is that of its mirror reflection in daylight. They and ε are means over polarisations. The film is free-standing and has that mean ε, and the sunlight is AM1.5G. The sphere is far smaller than the wavelength, and a value for a range is a mean over photon energy.", "The lowest plasmon is taken as the first energy at which ε₁ rises through zero with an ε₂ under 2, or under 5 if that zero is sharp. The strongest peak of energy loss can lie far higher. Over 8 eV ε₁ often grazes zero, so the plasmon can be many eV wide, and another zero could have counted. Its energy hasn't been tested against measurement."], "values": {"unscreened_plasma_energy_of_free_electrons_eV": 2.64, "least_unscreened_plasma_energy_over_polarisations_eV": 1.83, "polarisation_of_plasmon_and_onset": "in the direction in which the crystal conducts best", "lowest_plasmon_eV": 20.4, "interband_onset_eV": null, "reflectance_percent": {"450 nm": 49, "550 nm": 53, "633 nm": 54, "650 nm": 54}, "permittivity_at_633_nm": {"ε1": 3.2, "ε2": 24}, "interband_ε2": {"0.5 eV": 59, "0.75 eV": 40, "1 eV": 30, "1.25 eV": 27, "1.5 eV": 27, "2 eV": 23, "3 eV": 15, "5 eV": 8.6}, "colour_CIELAB": {"L*": 78, "a*": -1, "b*": 4, "C*": 4}, "sunlight_absorbed_by_an_opaque_piece_percent": 45, "daylight_through_a_10_nm_film_percent": 21, "width_of_hyperbolic_range_eV": 0.0, "absorption_of_a_small_sphere_in_water_um2_per_um3": {"400 to 700 nm": 14, "700 to 1350 nm": 4.6}, "mean_interband_ε2_from_800_to_2500_nm": 35}, "structure": {"cell": {"a": 15.642, "b": 3.843, "c": 9.537, "beta": 108.75}, "sites": [["Zr", "2a", 0, 0, 0], ["Zr", "4i", 0.1571, 0, 0.6867], ["Rh", "2d", 0, 0.5, 0.5], ["Rh", "4i", 0.0382, 0, 0.3249], ["Rh", "4i", 0.2192, 0, 0.3896], ["Rh", "4i", 0.3213, 0, 0.0413], ["Rh", "4i", 0.383, 0, 0.8064], ["Si", "4i", 0.1963, 0, 0.1292], ["Si", "4i", 0.363, 0, 0.5514], ["Si", "4i", 0.4588, 0, 0.2208]], "relaxed_in": "r²SCAN", "starting_structure": "a calculated one from the Alexandria database"}, "ground_state": {"method": "r²SCAN", "program": "dft", "energy_above_hull_meV_per_atom": 54, "magnetic_order": "none"}, "notes_on_the_results": {"notes": ["The free electrons' plasma energy is 2.64 eV (3.1 along b, 2.9 nearly perpendicular to the bc plane and 1.8 at 7° from c). The plasmon is given for light polarised in the direction in which the crystal conducts best. That polarisation's ε₁ first rises through zero at 0.89 eV, but with an ε₂ of 31 that is too damped to count as a plasmon. The lowest zero that is sharp, or has little loss, is the plasmon at 20.40 eV.", "For light polarised in the direction in which the crystal conducts best, the ε₂ of the transitions between bands is already over 1 at 0.3 eV, the lowest energy that is looked at, so no onset is given. A clear window, in which it stays under 1 just above the plasmon, is looked for only where the plasmon lies under 5 eV.", "At 633 nm, depending on the polarisation, the reflectance runs from 52 to 56%, a contrast of 4 points.", "The absorption of a small sphere of it in water has no strong, clear peak between 0.5 and 5 eV, but rises to 53 μm² per μm³ by 5 eV. The sphere's plasmon needs ε₁ near −3.5 and a small ε₂.", "From 3.12 eV to 6.29 eV, ε₁ is negative for one polarisation and positive for another, and that is the widest of several such stretches. But to count as hyperbolic it has to be larger in size than ε₂ in both, and no such range is 0.05 eV wide. Within that stretch it comes nearest at 4.51 eV, where ε is −1.3 + 11i at 32° from a and 1.4 + 11i at 13° from c."]}, "run_times": {"this_property": ["r²SCAN single point with independent-particle optics (18 atoms, 225 k-points, 252 bands, k·p interpolation between the k-points): 57 s on 16 vCPUs (AMD EPYC)."]}}